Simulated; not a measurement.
{"material": "Hf0.5Zr0.5O2 with uncompensated vacancies on 6.25% of the O sites, stress-free", "series": ["Hf0.5Zr0.5O2 with n uncompensated anion vacancies, in a cell of 32 formula units, stress-free: the number n changes", "Fluorite oxides with 4 uncompensated anion vacancies, in a cell of 32 formula units, stress-free: the host changes"], "method": "Plane-wave PAW DFT in our DFT code, with static nuclei, in a neutral periodic cell of 32 formula units, Hf16Zr16O60. Structures were searched with the learned potential PET-MAD, which also proposed the steps, and relaxed on r²SCAN+rVV10's forces at the k-point (¼, ¼, ¼). Values in r²SCAN, PBEsol and LDA are each relaxed again in that functional, on its own lattice, and HSE06's are single points on the r²SCAN+rVV10 structures. Energies, gaps and charges are taken on four k-points that include Γ, after a search for lower electronic states, which also tries spin in the main method, and in the others if the gap is narrow. A gap is between the last filled and the first empty level there, a defect's included. The smooth cutoff is centred at 570 eV, or 510 eV in HSE06. The cell's edges are free and its angles held. The polar phase's long axis is a, its polar and spacer layers alternate along b, and its polar axis is c. Space groups are those of the pure oxides. The starting state was tested for a plateau by relaxing its atoms further, towards 0.001 eV/Å, and then its cell if they moved, and any fall of over 0.5 meV per formula unit was kept. The reversed states and any minimum on a route weren't tested so. The cations are in one fixed quasi-random arrangement. Coordinations are Hoppe's effective ones, with their weighted bond lengths. The dopants' and vacancies' sites aren't searched again in the reversed state, so it can differ in energy. Uniform reversal is a climbing elastic band on which the rows of anions along c are held in step, as is the ions' net shift along a and b. The atoms are otherwise free. A barrier is its top over the starting state. That top wasn't tested for a second unstable direction, so a lower way may lie beside it. The polarisation is half the charge that a reversal moves along c, by Berry phases. Those phases, and the images' and the reversed state's energies, are at (¼, ¼, ¼). The steepest slope is the field along c at which the band's own path would run downhill throughout. Nothing is relaxed in a field, so it only estimates the intrinsic coercive field. Real films switch by nuclei and moving walls, at lower fields. The free path holds no atoms, and its barrier depends on the cell's size. It was searched with PET-MAD, on which its way between the saddles rests. The other methods have only the saddle that is highest in the main one. PET-MAD would relax an uncompensated vacancy as a charged one, so it searched with those filled, and DFT refined the summits with them empty. So a path that begins at such a vacancy wasn't looked for.", "known_errors": ["The checks against measurements give mean differences, for r²SCAN+rVV10 unless another method is named. Our marks were set beforehand. A value's is in brackets, and changes between compositions or stresses have to be within 50% of their size, with 80% going the right way.", "The polarisation by the tetragonal route, against spontaneous ones inferred from Y-doped HfO2 films: 12% off on 3 values (mark 20%). This met our marks.", "That polarisation, against √3 times the remanent one of (111) HfO2 films with Ce, Y or Zr: 2.1 times as large on 5 values (mark 20%); the changes are 46% off; 2 of 2 go the right way. This missed our marks. A remanent value counts only the part of a film that is polar and switches.", "The steepest slope of a uniform reversal's energy against its polarisation, on the route where it's least, against the coercive fields along c of (111) HfO2 films with Ce, Y or Zr: 7.7 times as large on 5 values (mark 50%). This missed our marks. Films switch by nuclei and moving walls.", "Barriers have no measured values. Other dopants weren't checked, nor the effects of vacancies or strain.", "VASP's r²SCAN+rVV10 differs by 4% on 22 barriers (of 74 meV per formula unit on average).", "In undoped crystals, on 24 barriers (of 106 meV per formula unit on average), the differences from the RPA are 5% for r²SCAN+rVV10, 7% for r²SCAN, 5% for PBEsol, 9% for LDA and 12% for HSE06.", "The free path is searched twice, the second time harder, and the lower sound one is kept. ", "Our DFT code warns that the Berry phases' mesh is coarse, but 2×2×4 k-points changed 15 polarisations by 0.3% at most.", "Another quasi-random arrangement of the dopants changed 48 uniform barriers by 11% on average, and 37 meV per formula unit at most."], "doubts": ["Some of these results are doubtful; see the notes after them."], "starting_state": {"r²SCAN+rVV10": {"a_b_c_A": [5.246, 5.043, 5.02], "volume_per_cation_site_A3": 33.19, "by_element": {"Hf": {"coordination": 6.6, "bond_A": 2.13, "bader_charge_e": 2.69}, "Zr": {"coordination": 6.0, "bond_A": 2.136, "bader_charge_e": 2.42}, "O": {"coordination": 3.4, "bond_A": 2.131, "bader_charge_e": -1.36}}, "mean_anion_shifts_from_fluorite_A": {"tetragonal_along_a": 0.377, "polar_along_c": 0.326, "antipolar_along_c": 0.32}}, "gap_eV": {"r²SCAN+rVV10": 1.58, "HSE06": 2.18}}, "uniform_reversal": {"by the tetragonal structure": {"motion": "The threefold oxygens go back through their fluorite sites, and the same layers end polar.", "barrier_meV_per_formula_unit": null, "polarisation_uC_per_cm2": {"PBEsol": 58.7, "LDA": 61.5}, "no_polarisation": {"r²SCAN+rVV10": "The Berry phase's branch couldn't be followed from one image to the next.", "r²SCAN": "The gap falls under 0.15 eV on this route."}, "steepest_slope_as_a_field_there_and_back_MV_per_cm": {"PBEsol": [15.3, 15.4]}, "reversed_state's_energy_meV_per_formula_unit": {"r²SCAN+rVV10": -1.0, "r²SCAN": -1.1, "PBEsol": -0.7, "LDA": -0.7}, "no_field": "In LDA the band takes another way, or is too irregular for one.", "r²SCAN+rVV10": {"tetragonal_minimum": "yes", "images": {"energy_meV_per_formula_unit": [0.0, 5.1, 19.4, 39.3, 57.7, 65.1, 48.0, 48.1, 48.5, 50.8, 55.4, 66.7, 103.2, 90.8, 78.3, 37.2, 11.7, 1.4, -1.0], "largest_force_left_eV_per_A": 1.95}}, "top": {"r²SCAN+rVV10": {"a_b_c_A": [5.196, 5.074, 5.071], "volume_per_cation_site_A3": 33.42, "by_element": {"Hf": {"coordination": 6.3, "bond_A": 2.128, "bader_charge_e": 2.68}, "Zr": {"coordination": 5.9, "bond_A": 2.144, "bader_charge_e": 2.45}, "O": {"coordination": 3.3, "bond_A": 2.136, "bader_charge_e": -1.37}}, "mean_anion_shifts_from_fluorite_A": {"tetragonal_along_a": 0.288, "polar_along_c": -0.086, "antipolar_along_c": -0.092}, "moment_muB": 2.0}, "gap_eV": {"r²SCAN+rVV10": 0.43, "HSE06": 0.91}}}, "with the layers changing roles": {"motion": "The spacer layers turn polar as the polar ones turn into spacers. Halfway is the Pbcn structure, or the tetragonal one where the antipolar shift vanishes.", "barrier_meV_per_formula_unit": null, "no_polarisation": {"r²SCAN+rVV10": "The gap falls under 0.15 eV on this route.", "r²SCAN": "The Berry phase's branch couldn't be followed from one image to the next.", "PBEsol": "The gap falls under 0.15 eV on this route.", "LDA": "The gap falls under 0.15 eV on this route."}, "reversed_state's_energy_meV_per_formula_unit": {"r²SCAN+rVV10": 31.9, "r²SCAN": 31.6, "PBEsol": 30.1, "LDA": 28.1}, "antipolar_shift_near_halfway_A": {"r²SCAN+rVV10": 0.02, "r²SCAN": -0.03, "PBEsol": -0.02, "LDA": 0.04}, "r²SCAN+rVV10": {"images": {"energy_meV_per_formula_unit": [0.0, 94.1, 96.7, 78.6, 84.4, 117.3, 2.0, 118.5, 81.1, 79.7, 59.8, 87.1, 101.2, 75.0, 83.5, 93.3, 81.6, 109.8, 31.9], "largest_force_left_eV_per_A": 2.55}}, "top": {"r²SCAN+rVV10": {"a_b_c_A": [5.227, 5.067, 5.073], "volume_per_cation_site_A3": 33.59, "by_element": {"Hf": {"coordination": 6.2, "bond_A": 2.118, "bader_charge_e": 2.7}, "Zr": {"coordination": 5.8, "bond_A": 2.138, "bader_charge_e": 2.43}, "O": {"coordination": 3.3, "bond_A": 2.128, "bader_charge_e": -1.37}}, "mean_anion_shifts_from_fluorite_A": {"tetragonal_along_a": 0.317, "polar_along_c": 0.183, "antipolar_along_c": 0.15}, "moment_muB": 2.0}, "gap_eV": {"r²SCAN+rVV10": 0.26, "HSE06": 0.72}}}, "across the cation planes": {"motion": "The threefold oxygens go on through a plane of cations, by the Pbcm structure. That moves charge the opposite way to the other two routes.", "barrier_meV_per_formula_unit": {"r²SCAN+rVV10": 100.3, "r²SCAN": 119.4, "PBEsol": 100.2, "LDA": 83.6, "HSE06": 139.6}, "polarisation_uC_per_cm2": {"r²SCAN+rVV10": 63.5, "r²SCAN": 65.1, "PBEsol": 62.9, "LDA": 62.0}, "steepest_slope_as_a_field_there_and_back_MV_per_cm": {"r²SCAN+rVV10": [11.9, 11.5], "r²SCAN": [13.5, 13.1], "PBEsol": [12.3, 11.8], "LDA": [10.9, 10.5]}, "reversed_state's_energy_meV_per_formula_unit": {"r²SCAN+rVV10": 5.0, "r²SCAN": 5.0, "PBEsol": 5.6, "LDA": 5.8}, "r²SCAN+rVV10": {"anions'_mean_travel_against_the_cations_A": 0.689, "effective_charge_of_an_anion_over_that_travel_e": -2.04, "images": {"charge_switched_uC_per_cm2": [0.0, 7.6, 17.5, 30.6, 46.5, 64.2, 81.1, 96.3, 109.2, 119.3, 127.0], "energy_meV_per_formula_unit": [0.0, 7.1, 28.9, 60.1, 88.6, 100.4, 89.6, 63.2, 33.3, 11.9, 5.0], "largest_force_left_eV_per_A": 0.07}}, "top": {"r²SCAN+rVV10": {"a_b_c_A": [5.285, 5.044, 4.787], "volume_per_cation_site_A3": 31.9, "by_element": {"Hf": {"coordination": 6.2, "bond_A": 2.122, "bader_charge_e": 2.66}, "Zr": {"coordination": 5.8, "bond_A": 2.14, "bader_charge_e": 2.42}, "O": {"coordination": 3.2, "bond_A": 2.123, "bader_charge_e": -1.36}}, "mean_anion_shifts_from_fluorite_A": {"tetragonal_along_a": 0.412, "polar_along_c": 0.643, "antipolar_along_c": 0.642}}, "gap_eV": {"r²SCAN+rVV10": 1.8, "HSE06": 2.4}}}}, "lowest_free_path_found": {"search": "PET-MAD relaxed 14 paths, towards 3 reversed states. The one that was kept, by its r²SCAN+rVV10 top, began as the route across the cation planes, taken by single rows of oxygen. It has 4 high summits in PET-MAD, of which r²SCAN+rVV10 refined 4.", "barrier_meV_per_formula_unit": {"r²SCAN+rVV10": 48.8, "r²SCAN": 54.4, "PBEsol": 48.0, "HSE06": 61.0}, "PET-MAD": {"deepest_well_on_the_way_under_both_polar_states_meV_per_formula_unit": 14}, "r²SCAN+rVV10": {"barrier_eV_per_cell": 1.56, "barrier_over_the_lowest_uniform_one": 0.49, "rows_of_oxygen_at_the_top": {"under a fifth of the way": 0, "on their way": 4, "over four fifths of the way": 4}}, "top": {"r²SCAN+rVV10": {"a_b_c_A": [5.25, 5.023, 4.978], "volume_per_cation_site_A3": 32.81, "by_element": {"Hf": {"coordination": 6.5, "bond_A": 2.127, "bader_charge_e": 2.65}, "Zr": {"coordination": 5.9, "bond_A": 2.135, "bader_charge_e": 2.44}, "O": {"coordination": 3.3, "bond_A": 2.127, "bader_charge_e": -1.36}}, "mean_anion_shifts_from_fluorite_A": {"tetragonal_along_a": 0.357, "polar_along_c": 0.844, "antipolar_along_c": 0.842}}, "gap_eV": {"r²SCAN+rVV10": 1.5, "HSE06": 2.08}}}, "changes": {"from": "Hf0.5Zr0.5O2, stress-free", "the barrier to uniform reversal across the cation planes, in meV per formula unit": {"r²SCAN+rVV10": -47.9, "r²SCAN": -42.4, "PBEsol": -52.2, "LDA": -64.7, "HSE06": -41.9, "methods_agree_on_the_sign": "yes"}, "the barrier on the lowest free path found, in meV per formula unit": {"r²SCAN+rVV10": -8.0, "r²SCAN": -7.0, "PBEsol": -8.3, "methods_agree_on_the_sign": "yes among these, but there is no value in LDA"}, "the polarisation that reverses across the cation planes, in μC/cm²": {"r²SCAN+rVV10": -3.8, "r²SCAN": -3.4, "PBEsol": -4.1, "LDA": -4.7, "methods_agree_on_the_sign": "yes"}}, "r²SCAN+rVV10_structure_at_the_top_across_the_cation_planes": {"cell_A": [[10.571, 0.0, 0.0], [0.0, 10.087, 0.0], [0.0, 0.0, 9.573]], "fractional_positions": {"Hf": "0.0144 0.0065 0.9795; 0.0174 0.0123 0.4760; 0.9825 0.2395 0.7307; 0.0173 0.5097 0.4859; 0.9841 0.7369 0.2259; 0.2655 0.2381 0.4781; 0.2642 0.7393 0.4786; 0.4850 0.2385 0.2240; 0.4832 0.2432 0.7336; 0.5188 0.5097 0.9748; 0.5137 0.5100 0.4802; 0.4847 0.7381 0.2276; 0.7339 0.0114 0.7256; 0.7654 0.2398 0.9784; 0.7665 0.2407 0.4784; 0.7654 0.7384 0.9741", "Zr": "0.9858 0.2411 0.2199; 0.0148 0.5092 0.9694; 0.9831 0.7464 0.7265; 0.2342 0.0070 0.2190; 0.2333 0.0111 0.7371; 0.2670 0.2446 0.9754; 0.2341 0.5096 0.2218; 0.2342 0.5066 0.7341; 0.2673 0.7423 0.9739; 0.5168 0.0085 0.9722; 0.5144 0.0114 0.4807; 0.4835 0.7426 0.7284; 0.7339 0.0080 0.2296; 0.7341 0.5092 0.2313; 0.7339 0.5079 0.7216; 0.7671 0.7441 0.4829", "O": "0.1269 0.1496 0.3416; 0.1236 0.1510 0.6027; 0.1223 0.1511 0.8632; 0.0533 0.4281 0.2227; 0.1950 0.4232 0.4827; 0.0486 0.4299 0.7335; 0.1986 0.4351 0.9748; 0.1223 0.6524 0.0909; 0.1244 0.6490 0.3525; 0.1247 0.6494 0.6119; 0.0518 0.9248 0.2200; 0.1952 0.9257 0.4771; 0.0506 0.9341 0.7381; 0.2001 0.9330 0.9792; 0.3747 0.1015 0.0924; 0.3752 0.1027 0.3520; 0.3743 0.1023 0.6143; 0.3032 0.3229 0.2211; 0.4424 0.3247 0.4834; 0.2994 0.3162 0.7390; 0.4517 0.3215 0.9713; 0.3784 0.5994 0.1005; 0.3740 0.6000 0.3527; 0.3734 0.6023 0.6030; 0.3758 0.6003 0.8525; 0.3032 0.8188 0.2225; 0.4436 0.8245 0.4814; 0.2976 0.8218 0.7351; 0.4502 0.8218 0.9708; 0.6254 0.1486 0.1020; 0.6241 0.1530 0.3526; 0.6251 0.1536 0.6037; 0.6254 0.1504 0.8522; 0.5529 0.4246 0.2278; 0.6966 0.4279 0.4806; 0.5495 0.4305 0.7274; 0.6988 0.4267 0.9767; 0.6256 0.6499 0.1022; 0.6226 0.6492 0.3541; 0.6241 0.6500 0.6022; 0.6257 0.6494 0.8516; 0.5524 0.9253 0.2296; 0.6965 0.9329 0.4797; 0.5496 0.9322 0.7279; 0.6993 0.9246 0.9750; 0.8751 0.0985 0.1016; 0.8768 0.1025 0.3526; 0.8760 0.1002 0.6025; 0.8727 0.0998 0.8526; 0.8022 0.3225 0.2254; 0.9456 0.3264 0.4855; 0.8022 0.3208 0.7260; 0.9489 0.3179 0.9752; 0.8736 0.6011 0.1025; 0.8773 0.5997 0.3645; 0.8750 0.6022 0.8409; 0.8056 0.8220 0.2331; 0.9496 0.8257 0.4856; 0.7980 0.8227 0.7214; 0.9471 0.8184 0.9733"}}, "notes_on_the_results": {"doubts": ["A force of 1.11 eV/Å is left in the top of the route by the tetragonal structure, so its energy isn't given.", "In r²SCAN, the top of the route by the tetragonal structure didn't settle, so it has no value there.", "In images of the route by the tetragonal structure, our DFT code warned of changed_order.", "The search for electronic states lowered the top of the route by the tetragonal structure by 0.39 eV a cell in r²SCAN+rVV10 and 0.62 eV a cell in HSE06. The lower energy is used, but the atoms weren't relaxed again in that state.", "A force of 2.03 eV/Å is left in the top of the route with the layers changing roles, so its energy isn't given.", "In r²SCAN, PBEsol and LDA, the top of the route with the layers changing roles didn't settle, so it has no value there.", "In r²SCAN+rVV10 the band with the layers changing roles doubles back, so its top isn't counted as this route's barrier, and nor are the other methods'.", "In images of the route with the layers changing roles, our DFT code warned of cancelled_moments, changed_order and no_initial_moments.", "The search for electronic states lowered the top of the route with the layers changing roles by 0.36 eV a cell in r²SCAN+rVV10 and 0.48 eV a cell in HSE06. The lower energy is used, but the atoms weren't relaxed again in that state.", "In LDA no saddle was found near the free path's top, so it has no value there."]}, "run_times": ["tighter r²SCAN+rVV10 relaxations of the phases in our DFT code, 4 runs (92 atoms): 70 to 129 s each on 8 vCPUs (Intel Xeon).", "one route's r²SCAN+rVV10 relaxations and elastic bands in our DFT code, with starts and steps from PET-MAD, 5 runs (92 atoms): 1,205 to 34,181 s each on 8 vCPUs (AMD EPYC).", "a search for paths with PET-MAD, and its r²SCAN+rVV10 saddles in our DFT code, 2 runs (92 atoms): 4,164 to 4,870 s each on 16 vCPUs (AMD EPYC).", "r²SCAN+rVV10 single points in our DFT code, with a search for lower electronic states and Bader charges (92 atoms): 2,031 s on 16 vCPUs (AMD EPYC).", "the phases, bands and saddle relaxed again in r²SCAN, in our DFT code, with steps from PET-MAD (92 atoms): 25,529 s on 8 vCPUs (AMD EPYC).", "tighter r²SCAN relaxations of the phases in our DFT code (92 atoms): 324 s on 8 vCPUs (AMD EPYC 9755).", "r²SCAN single points in our DFT code, with a search for lower electronic states (92 atoms): 2,855 s on 8 vCPUs (AMD EPYC 9755).", "the phases, bands and saddle relaxed again in PBEsol, in our DFT code, with steps from PET-MAD (92 atoms): 17,402 s on 8 vCPUs (AMD EPYC).", "tighter PBEsol relaxations of the phases in our DFT code (92 atoms): 253 s on 8 vCPUs (AMD EPYC 9755).", "PBEsol single points in our DFT code, with a search for lower electronic states (92 atoms): 1,407 s on 8 vCPUs (AMD EPYC 9755).", "the phases, bands and saddle relaxed again in LDA, in our DFT code, with steps from PET-MAD (92 atoms): 18,044 s on 8 vCPUs (AMD EPYC).", "tighter LDA relaxations of the phases in our DFT code (92 atoms): 242 s on 8 vCPUs (Intel Xeon).", "LDA single points in our DFT code, with a search for lower electronic states (92 atoms): 2,158 s on 8 vCPUs (Intel Xeon).", "HSE06 single points in our DFT code, with a search for lower electronic states (92 atoms): 296 s on one H200.", "r²SCAN+rVV10 single points in our DFT code, with a search for lower electronic states and Berry phases (92 atoms): 6,164 s on 16 vCPUs (AMD EPYC).", "r²SCAN single points in our DFT code, with a search for lower electronic states and Berry phases (92 atoms): 15,949 s on 8 vCPUs (AMD EPYC 9755).", "PBEsol single points in our DFT code, with a search for lower electronic states and Berry phases (92 atoms): 3,590 s on 8 vCPUs (AMD EPYC 9755).", "LDA single points in our DFT code, with a search for lower electronic states and Berry phases (92 atoms): 6,595 s on 8 vCPUs (Intel Xeon)."]}